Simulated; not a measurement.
{"formula": "Rb3MoH7", "space_group": "Fmm2", "property": "orbital make-up of the electronic states", "method": {"name": "r²SCAN, with Löwdin's projections of the states", "program": "our DFT code", "known_error": "In our tests on 61 crystals, our DFT code and VASP agreed within 0.05 eV on a centre and 1 point on a share nine times in ten, but another choice of orbitals often changes a share by 10 to 60% of itself, and typically moves a centre by 0.1 eV, or by 0.3 for an early metal's d and 0.7 for a metal's p."}, "notes": ["Our DFT code projects the states on free atoms' orbitals, made orthogonal by Löwdin's method, and our own script averages over energy, so counts and shares are approximate.", "A shell's centre is the mean energy of the middle 80% of its filled states, over all its element's atoms, and its marks are the means around their 10% and 90% points. Its count includes its share of the bonds, so a formally empty shell has one too.", "Energies are from the valence-band top, and states are counted down to −12 eV, or −17 for Rb 4p and Mo 4d. A shell may have gaps between its marks, so its centre is a mean and needn't be a level. Weight in a distant band can pull a mark far out, and the centre too.", "The shares of the highest filled and the lowest empty state are means over any states that are degenerate with them. Those within 0.3 eV can differ, since a flatter band nearby can outweigh that state.", "The rest of the states lies in shells that aren't named, such as most elements' outer s, or in no orbital, as between the atoms. Most metals' empty p shells aren't projected on, so their neighbours' counts and shares take in part of that weight.", "These states are calculated without spin–orbit coupling, which would split Rb 4p.", "The remaining notes are on the crystal's structure and ground state.", "r²SCAN can choose the wrong magnetic order, or give one to a crystal that really has none."], "caution": "The crystal's structure or ground state is in some doubt; see the notes after the results.", "values": {"filled_shells": {"Rb 4p": {"electrons_per_atom": 6.0, "centre_eV": -10.99, "lower_mark_eV": -11.4, "upper_mark_eV": -10.7}, "Mo 4d": {"electrons_per_atom": 5.1, "centre_eV": -1.51, "lower_mark_eV": -3.1, "upper_mark_eV": 0.0}, "H 1s": {"electrons_per_atom": 1.3, "centre_eV": -2.2, "lower_mark_eV": -4.3, "upper_mark_eV": -1.5}}, "shares_within_0.3_eV_of_the_valence_band_top_percent": {"Mo 4d": 98, "the rest": 2}, "shares_within_0.3_eV_of_the_conduction_band_bottom_percent": {"Mo 4d": 86, "H 1s": 1, "the rest": 13}, "shares_of_the_highest_filled_state_percent": {"Mo 4d": 99, "the rest": 1}, "shares_of_the_lowest_empty_state_percent": {"Mo 4d": 77, "the rest": 23}}, "structure": {"cell": {"a": 8.992, "b": 9.353, "c": 8.77}, "sites": [["Rb", "4a", 0, 0, 0], ["Rb", "8b", 0.25, 0.25, 0.2337], ["Mo", "4a", 0, 0, 0.4784], ["H", "4a", 0, 0, 0.6855], ["H", "8c", 0, 0.2003, 0.4772], ["H", "8d", 0.1119, 0, 0.3123], ["H", "8d", 0.1925, 0, 0.5351]], "relaxed_in": "r²SCAN", "starting_structure": "a calculated one from the Alexandria database"}, "ground_state": {"method": "r²SCAN", "program": "our DFT code", "energy_above_hull_meV_per_atom": 33, "magnetic_order": "antiferromagnetic"}, "notes_on_the_results": {"notes": ["The highest energy at which Rb 4p holds most of the states is −10.71 eV, and the next band begins 5.60 eV above that.", "The remaining notes are on the crystal's structure and ground state.", "Without a U, the gap in r²SCAN of a compound with moments on an open d shell can be several times too narrow."]}, "run_times": {"this_property": ["Our DFT code, r²SCAN single point with density of states (22 atoms, 48 k-points, 567-point k-mesh for the density of states, spin-polarised): 1.7 min on 16 vCPUs (Intel Xeon)."]}}